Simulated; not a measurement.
{"formula": "RbAl(SeO4)2", "space_group": "P-3", "property": "relaxed structure and formation energy", "method": {"name": "r²SCAN", "program": "dft", "known_error": "On oxides and halides in our tests, it missed measured formation enthalpies by 0.07 eV per atom and volumes by 1% on average. Its competing phases and elements may have used any of our builds. Put on one zero, their energies agreed within 0.13 meV per atom in nine of ten, but about one magnetic run in fifty ended in another state."}, "notes": ["A learned potential took the relaxation's first steps, and DFT finished it. No distortion of lower symmetry was looked for, except any that an order of spins or orbitals brings, so the crystal may be unstable against one.", "The hull is built from a list of measured and predicted phases of these elements, in the same method. Most of those were relaxed by a learned potential and then loosely by DFT, which in a few left the potential's cell as it was.", "A label such as O1 counts that element's sites, in the structure's order.", "The formation energy is relative to bcc Rb, fcc Al, trigonal Se and O₂ molecules.", "The gap in r²SCAN is typically 20 to 30% too narrow, by our tests."], "structure": {"cell": {"a": 4.912, "c": 8.553}, "sites": [["Rb", "1a", 0, 0, 0], ["Al", "1b", 0, 0, 0.5], ["Se", "2d", "1/3", "2/3", 0.3068], ["O", "2d", "1/3", "2/3", 0.1178], ["O", "6g", 0.0402, 0.3277, 0.3685]], "relaxed_in": "r²SCAN", "before_relaxation": {"source": "a calculated one from the Alexandria database", "space_group": "P-3", "cell": {"a": 4.998, "c": 8.791}, "sites": [["Rb", "1a", 0, 0, 0], ["Al", "1b", 0, 0, 0.5], ["Se", "2d", "1/3", "2/3", 0.3095], ["O", "2d", "1/3", "2/3", 0.1225], ["O", "6g", 0.0421, 0.3253, 0.3698]]}}, "values": {"formation_energy_eV_per_atom": -1.505, "energy_above_hull_meV_per_atom": 0, "cohesive_energy_eV_per_atom": 4.18, "band_gap_eV": 4.55, "gap_is_direct": false, "least_direct_gap_eV": 4.68, "density_g_per_cm3": 3.7, "volume_Å3_per_atom": 14.89, "magnetic_order": "none", "dimensions_of_bonding": 3, "is_polar": false, "nearest_neighbours_Å": {"Se–O": 1.62, "Al–O": 1.89, "Rb–O": 3.01}, "neighbours": {"Rb": "12 O (6 at 3.01 and 6 at 3.50 Å)", "Al": "6 O at 1.89 Å [AlO₆ octahedron]", "Se": "4 O (1 at 1.62 and 3 at 1.65 Å) [SeO₄ tetrahedron]", "O1": "1 Se at 1.62 Å and 3 Rb at 3.01 Å", "O2": "1 Se at 1.65 Å, 1 Al at 1.89 Å (Se–O–Al 136°) and 1 Rb at 3.50 Å"}, "shortest_distances_of_other_pairs_Å": {"Rb–Se": 3.86}, "lowest_mixture_of_other_formulas": [{"formula": "Al2(SeO4)3", "space_group": "R-3", "share_of_atoms": 0.708, "formation_energy_eV_per_atom": -1.421, "structure_is_from": "the Materials Project"}, {"formula": "Rb2SeO4", "space_group": "Pnma", "share_of_atoms": 0.292, "formation_energy_eV_per_atom": -1.547, "structure_is_from": "the Materials Project"}], "energy_above_that_mixture_meV_per_atom": -47}, "notes_on_the_results": {"notes": ["Through its 6 O, Al shares corners with 6 Se. Through its 4 O, Se shares corners with 3 Al. That count leaves out Rb.", "Learned potentials relaxed some other structures of this formula and put them higher, and DFT didn't calculate them. The nearest is in space group P321, and is estimated to lie about 65 meV per atom higher.", "The relaxed crystal is itself among the listed phases, one from Alexandria.", "No moments survive from a start with parallel spins.", "The band gap is indirect, from A to Γ. The least direct gap lies at Γ."]}, "run_times": {"relaxation_and_ground_state": ["The learned potential PET-MAD, first guess at the structure, which DFT may not use (12 atoms): 11 s on 4 vCPUs (AMD EPYC).", "r²SCAN single point, 2 runs (12 atoms): 18 s (243 k-points) and 20 s (75 k-points, spin-polarised) on 4 vCPUs (Intel Xeon).", "r²SCAN relaxation (12 atoms, 75 k-points, 7 steps): 14 s on 4 vCPUs (Intel Xeon).", "r²SCAN single point with band energies (12 atoms, 75 k-points, bands at 96 k-points): 15 s on 16 vCPUs (Intel Xeon).", "r²SCAN single point with band energies (12 atoms, 75 k-points, bands at 17 k-points): 11 s on 4 vCPUs (Intel Xeon).", "Together these used 8.9 vCPU-minutes."]}}